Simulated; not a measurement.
{"material": "amorphous Si₅₆C₄₄ at 2.342 g/cm³", "nominal_atomic_percent": {"C": 44.0, "Si": 56.0}, "how_its_cells_were_made": "Learned potentials (NEPs) cooled 6 melts of about 100 atoms (starting temperature 3300 to 3700 K) at 29 to 500 K/ps, at the stated density. Of several coolings of each, the amorphous one of lowest energy was annealed by the learned potential PET-MAD. The amorphous ones were 5 from the NEP fitted to PBEsol. VASP, in r²SCAN+rVV10 without spin, then relaxed each glass's atoms at 0 K. Springs hindered gas molecules from forming while it was hot. The density is an input. So fast a quench leaves far more dangling bonds than a real film has, and the composition may really crystallise or unmix.", "remarks": ["Some of these results are doubtful; see the notes after them."], "cell": "Number 2 of 5. One cell's values scatter about the glass's.", "atoms_in_the_cell": {"C": 44, "Si": 56}, "structure": {"method": "A learned potential's quench, last relaxed in r²SCAN+rVV10 by our DFT code.", "cubic_cell_side_angstrom": 11.421, "positions_angstrom": {"C": [[7.13, 0.13, 9.26], [10.28, 3.77, 1.28], [1.85, 3.6, 2.48], [4.58, 6.22, 11.33], [5.83, 11.19, 0.56], [7.12, 4.98, 5.72], [4.3, 1.71, 1.75], [5.47, 5.45, 2.97], [8.07, 7.57, 7.47], [10.13, 3.87, 4.67], [6.85, 7.9, 4.74], [5.51, 2.79, 10.45], [9.59, 6.84, 5.34], [2.06, 2.63, 5.85], [11.18, 7.03, 8.3], [10.72, 2.12, 7.52], [5.82, 11.07, 3.66], [6.72, 8.46, 10.25], [2.65, 2.85, 8.47], [6.11, 5.44, 8.66], [2.4, 3.34, 11.16], [2.73, 5.89, 8.69], [7.18, 5.67, 0.13], [0.08, 4.28, 9.8], [11.37, 5.99, 2.94], [11.22, 0.75, 4.74], [3.84, 9.54, 5.51], [7.29, 2.8, 1.6], [3.16, 0.56, 4.31], [4.74, 1.09, 6.92], [4.1, 4.57, 6.21], [1.05, 2.74, 3.13], [6.59, 10.23, 6.58], [8.42, 1.22, 4.53], [5.13, 7.69, 7.48], [5.76, 2.64, 4.47], [7.04, 2.71, 7.62], [9.24, 4.95, 8.04], [9.02, 9.91, 5.42], [4.64, 10.35, 9.18], [6.48, 8.27, 1.81], [8.72, 2.74, 10.09], [8.22, 5.67, 2.89], [1.05, 5.71, 5.9]], "Si": [[6.16, 2.07, 6.24], [6.12, 10.31, 10.33], [5.77, 11.24, 7.94], [3.96, 10.35, 3.72], [9.92, 0.78, 3.27], [1.96, 4.28, 9.44], [1.54, 1.5, 4.41], [7.38, 11.06, 4.97], [3.55, 11.37, 6.02], [6.63, 7.34, 8.6], [5.87, 1.82, 0.7], [0.53, 4.05, 0.2], [3.65, 2.75, 6.93], [10.64, 3.05, 3.0], [3.56, 2.29, 10.05], [10.99, 5.67, 4.73], [10.58, 10.82, 5.81], [8.37, 4.48, 4.36], [4.01, 5.47, 1.66], [1.41, 5.42, 1.99], [1.22, 2.09, 7.42], [5.49, 4.51, 4.78], [3.31, 3.28, 1.4], [9.88, 5.69, 1.92], [4.5, 5.82, 7.65], [10.43, 5.79, 9.42], [7.12, 2.06, 9.36], [8.85, 2.95, 0.43], [8.83, 8.39, 4.36], [2.36, 9.01, 6.81], [8.8, 10.59, 9.08], [10.04, 2.13, 5.56], [7.45, 4.49, 7.56], [7.45, 2.53, 3.56], [3.95, 11.31, 1.04], [1.32, 6.73, 7.45], [3.95, 8.74, 8.55], [3.26, 11.36, 9.96], [10.7, 0.22, 7.99], [2.27, 4.48, 5.69], [10.03, 3.37, 8.83], [6.65, 6.98, 3.14], [4.75, 1.34, 3.56], [6.42, 10.23, 2.08], [8.36, 9.09, 1.9], [1.7, 11.09, 8.01], [8.57, 8.74, 10.85], [9.04, 6.4, 11.24], [7.72, 6.71, 5.82], [6.16, 7.32, 0.23], [6.99, 4.76, 1.82], [5.56, 8.78, 5.95], [3.46, 6.93, 10.03], [9.74, 6.68, 7.25], [5.88, 4.82, 10.42], [8.22, 9.41, 7.1]]}}, "density": {"method": "It's an input.", "g_per_cm3": 2.34}, "pressure": {"method": "The static pressure at that density, in r²SCAN+rVV10 by our DFT code.", "known_error": "It was within 1.5 GPa of VASP's in 19 films. It depends on the quench, and isn't a prediction of a deposited film's stress.", "gpa": -8.1}, "thermal_conductivity": {"method": "Calculated by the harmonic theory of Allen and Feldman, in r²SCAN+rVV10 without spin, by our plane-wave PAW DFT code. That relaxed the cell's atoms again at its volume, to 0.003 eV/Å, and found its force constants by perturbation theory, at 500 eV and the k-point (¼, ¼, ¼). They were interpolated to 4×4×4 wavevectors. The long-ranged forces of the Born charges are left out in this cell, where the filled and empty levels at that k-point, which may be a defect's, lie within 0.5 eV, and the levels there are smeared by 0.05 eV. A mode's diffusivity sums its couplings to the others by the heat flux, and we gave that sum's delta function a Gaussian's standard deviation of 1.5 meV, which is four spacings of the lower half of the modes. The modes have Bose–Einstein statistics, and the structure is frozen at every temperature. Anharmonicity, the long free paths of sound waves, any electrons' heat and a film's interfaces are left out.", "known_error": "It failed its check, and can read far too low. For 17 films of silicon nitride, silicon and carbon at room temperature, it gave a median 0.7 of the measured value, and 0.4 to 1.0 for eight in ten. It told them apart no better than one constant does. Hydrogenated silicon came out at a third of the measured value, and a bulk diamond-like carbon at under a tenth. Three carbon films read 0.8 to 1.5 at room temperature, and 0.4 to 0.9 at 100 K.", "cautions": ["Some of these results are doubtful; see the notes after them."], "at_300_k_w_per_m_k": 0.917, "along_x_y_and_z_at_300_k_w_per_m_k": [0.855, 0.807, 1.09], "by_temperature_w_per_m_k": {"100 K": 0.418, "150 K": 0.626, "200 K": 0.765, "250 K": 0.856, "300 K": 0.917, "400 K": 0.99, "500 K": 1.03, "600 K": 1.05}, "notes_on_the_results": {"cautions": ["In this cell, halving or doubling the Gaussian changes the value at 100 K by 19%."]}}, "notes_on_the_results": {"remarks": ["1 of the 6 melts ended with crystallites or stacked layers, and is left out.", "The cells that count have small voids, as 4% of their volume lies over 2.5 Å from any atom."]}, "run_times": ["r²SCAN+rVV10 relaxation, perturbation theory and Allen–Feldman sums in our DFT code (100 atoms): 514 s on 16 vCPUs (AMD EPYC)."]}